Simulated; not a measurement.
{"formula": "ZrTi2Fe4As4", "space_group": "Pm", "property": "altermagnetism and spin splitting", "method": {"name": "r²SCAN", "program": "dft", "known_error": "Its classing of a given order agreed with a second analysis for all 137 antiferromagnets in our tests, so it is as sure as the calculated order and structure."}, "notes": ["These values belong to the calculated collinear order, which may well not be the real one, and another order would have others.", "In the calculated order, spins are parallel out to 3.63 Å, and opposed in all of the Fe3–Fe4 pairs at 4.29 Å and in none of the Fe1–Fe2 pairs at 4.33 Å. An element's sites are numbered as they come in the structure. The real crystal's pattern can be another.", "The remaining notes are on the crystal's structure and ground state.", "r²SCAN puts the magnetic metals Cr, Fe and Co too low in energy beside many of their compounds, so one that has been made can seem unstable, most of all where that element is among its competing phases.", "r²SCAN can give a metal moments that are too large, or that the real one lacks, and can choose the wrong order."], "structure": {"cell": {"a": 6.356, "b": 3.627, "c": 7.518, "beta": 90.51}, "sites": [["Zr", "1a", 0, 0, 0], ["Ti", "1b", 0.1037, 0.5, 0.3475], ["Ti", "1b", 0.5935, 0.5, 0.497], ["Fe", "1a", 0.4148, 0, 0.2296], ["Fe", "1a", 0.9223, 0, 0.6243], ["Fe", "1b", 0.16, 0.5, 0.727], ["Fe", "1b", 0.6773, 0.5, 0.1223], ["As", "1a", 0.308, 0, 0.5488], ["As", "1a", 0.8006, 0, 0.32], ["As", "1b", 0.314, 0.5, 0.0294], ["As", "1b", 0.7636, 0.5, 0.8029]], "relaxed_in": "r²SCAN", "starting_structure": "a calculated one from the Open Quantum Materials Database"}, "values": {"is_altermagnet": false, "largest_spin_moment_within_a_sphere_μB": 2.62}, "ground_state": {"method": "r²SCAN", "program": "dft", "energy_above_hull_meV_per_atom": 65, "magnetic_order": "antiferromagnetic"}, "notes_on_the_results": {"notes": ["It isn't an altermagnet, since a translation takes one spin's atoms to the other's, which makes the two spins' bands the same at every k-point. None of the orders that were searched is one."]}}